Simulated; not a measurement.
{"formula": "Cs2Cu3ZrF12", "space_group": "R-3m", "property": "Raman spectrum", "method": {"name": "harmonic modes at Γ, from force constants by displacements in r²SCAN, and Raman tensors by perturbation theory in PBEsol, with Placzek's formula for a powder's areas at 532 nm and 300 K, off resonance", "program": "The DFT code, with our own scripts for the modes, their symmetries and their areas", "known_error": "In our tests on 11 magnets with a gap, ten of them with a U, half of 62 measured Raman lines were met within 1.2%, and nine in ten within 3.8%."}, "notes": ["Strongest means of largest area. Widths aren't calculated, and a narrow line may stand taller.", "At third order the DFT code takes a magnet only in a GGA without a U, whose gap is usually far too narrow, and the response may then be several times too large. So the lines' areas, the permittivity and any longitudinal frequency are unsettled, and nothing that rests on them counts as a value.", "Only a few kinds of bond are examined in naming a mode's motion, so it may also stretch others.", "The magnetic order has less symmetry than the atoms, and the modes are averaged over its domains, so any splitting that it causes is left out.", "Scattering by magnons is left out.", "Wavevectors q are in the reciprocal axes of the conventional cell.", "The remaining notes are on the crystal's structure and ground state.", "r²SCAN can choose the wrong magnetic order, or give one to a crystal that really has none."], "caution": "Some of these results are doubtful; see the notes after them.", "structure": {"cell": {"a": 7.138, "c": 20.57}, "sites": [["Cs", "6c", 0, 0, 0.396], ["Cu", "9d", 0.5, 0, 0.5], ["Zr", "3a", 0, 0, 0], ["F", "18h", 0.1299, 0.8701, 0.18], ["F", "18h", 0.1357, 0.8643, 0.9457]], "relaxed_in": "r²SCAN", "starting_structure": "a measured one from the Crystallography Open Database"}, "values": {"lines_allowed_by_symmetry": 12, "strongest_line_cm-1": null, "strongest_line_percent_of_area": null, "strongest_line_efficiency_1e-9_per_cm_per_sr": null, "total_efficiency_1e-9_per_cm_per_sr": null, "lines": [{"frequency_cm-1": 39, "symmetry": "Eg", "area_percent_of_strongest": null, "kinetic_energy_and_motion": "Cs 98%"}, {"frequency_cm-1": 52, "symmetry": "A1g", "area_percent_of_strongest": null, "kinetic_energy_and_motion": "Cs 99%"}, {"frequency_cm-1": 78, "symmetry": "Eg", "area_percent_of_strongest": null, "kinetic_energy_and_motion": "F 99%"}, {"frequency_cm-1": 109, "symmetry": "Eg", "area_percent_of_strongest": null, "kinetic_energy_and_motion": "F 100%"}, {"frequency_cm-1": 127, "symmetry": "A1g", "area_percent_of_strongest": null, "kinetic_energy_and_motion": "F 99%"}, {"frequency_cm-1": 207, "symmetry": "Eg", "area_percent_of_strongest": null, "kinetic_energy_and_motion": "F 100%"}, {"frequency_cm-1": 230, "symmetry": "Eg", "area_percent_of_strongest": null, "kinetic_energy_and_motion": "F 100%"}, {"frequency_cm-1": 243, "symmetry": "A1g", "area_percent_of_strongest": null, "kinetic_energy_and_motion": "F 100%"}, {"frequency_cm-1": 329, "symmetry": "A1g", "area_percent_of_strongest": null, "kinetic_energy_and_motion": "F 100%"}, {"frequency_cm-1": 457, "symmetry": "Eg", "area_percent_of_strongest": null, "kinetic_energy_and_motion": "F 100%; stretches Zr–F"}, {"frequency_cm-1": 553, "symmetry": "Eg", "area_percent_of_strongest": null, "kinetic_energy_and_motion": "F 100%; stretches Cu–F"}, {"frequency_cm-1": 577, "symmetry": "A1g", "area_percent_of_strongest": null, "kinetic_energy_and_motion": "F 100%; stretches Zr–F"}], "optical_modes_by_where_symmetry_allows_them": {"Raman": "5A1g + 7Eg", "infrared": "7A2u + 10Eu", "neither Raman nor infrared": "3A1u + 2A2g"}, "mean_electronic_permittivity_in_PBEsol": null}, "ground_state": {"method": "r²SCAN", "program": "dft", "energy_above_hull_meV_per_atom": 3, "magnetic_order": "ferrimagnetic", "kind_of_order_is_decided_in_this_method": false}, "notes_on_the_results": {"notes": ["Its lines under 50 cm⁻¹ aren't counted among the strongest, in the shares or in the efficiencies. They lie close to the laser's own line, and their areas go nearly as the inverse square of an unsure frequency. As calculated, and in percent of the strongest line above 50 cm⁻¹, the area is 7 at 39 cm⁻¹.", "By the unsettled areas, the line of largest area above 50 cm⁻¹, at 329 cm⁻¹ and of symmetry A1g, has an efficiency of 2730 × 10⁻⁹ per cm and steradian, and 32% of the area of all the lines above 50 cm⁻¹. Together, they have 8516 × 10⁻⁹ per cm and steradian.", "The line at 207 cm⁻¹ is 85% as strong as the strongest, so a small error could make them change places.", "In the vibration at 329 cm⁻¹, with the largest move of an atom taken as 0.1 Å, the first-order changes of length include +0.03 Å for Cu–F (1.89 Å long) and −0.09 to 0.00 Å for Cs–F (3.13 to 3.59 Å long, and changing most at 3.13).", "For the three strongest lines above 50 cm⁻¹ by the unsettled areas, the sites with at least 15% of the kinetic energy are: F1 (97%) in the A1g line at 329 cm⁻¹; F1 (74%) and F2 (26%) in the Eg line at 207 cm⁻¹; F2 (70%) and F1 (30%) in the Eg line at 230 cm⁻¹. An element's sites are numbered in the structure's order.", "The Raman tensors hadn't quite settled with the k-points and the real-space grids. The DFT code bounds their error by 24% of the largest entry, and a strength goes as their square.", "With a least direct gap of only 0.38 eV in PBEsol, the Raman strengths are rough, and in our test a gap of 1.2 eV gave ZnO the wrong strongest line. They grow fast as a gap narrows, so any error in the gap shows in them, and a laser of 2.33 eV that is near the real gap, or above it, gives other strengths, by resonance.", "Its harmonic spectrum, by frozen waves, has a mode of 26i cm⁻¹ at q = (0, 1/2, 1), so the crystal may distort at 0 K, and all of this is for the undistorted structure.", "The remaining notes are on the crystal's structure and ground state.", "The magnetic order is undecided, since the lowest states are too close to rank with confidence.", "The gap depends on the order: in r²SCAN and on the same k-points, another state, with opposed spins and no net moment, has a gap that is 0.17 eV wider.", "A non-collinear magnetic order, of which none was calculated, is likely to be lower.", "In its magnetic order, a distortion shifts atoms by up to 0.02 Å, which is averaged out in the structure that is given.", "Without a U, the gap in r²SCAN of a compound with moments on an open d shell can be several times too narrow."]}, "run_times": {"this_property": ["r²SCAN finite-difference Γ-point phonons with their ground state, 2 runs (18 atoms, spin-polarised): 8.5 min (100 k-points) and 22 min (294 k-points) on 16 vCPUs (AMD EPYC).", "PBEsol single point, 2 runs (18 atoms, 36 k-points, spin-polarised): 12 to 24 s each on 4 vCPUs (Intel Xeon).", "PBEsol single point (18 atoms, 135 k-points, spin-polarised): 24 s on 16 vCPUs (Intel Xeon).", "PBEsol DFPT Raman tensors and χ⁽²⁾ with their ground state (18 atoms, 48 k-points, 6×6×6 k-mesh for the field's response in a reduced basis, spin-polarised): 67 min on 16 vCPUs (Intel Xeon).", "PBEsol single point with band energies, 2 runs (18 atoms, 135 k-points, spin-polarised): 16 s (bands at 22 k-points) and 32 s (bands at 135 k-points) on 16 vCPUs (Intel Xeon).", "Together these used 26 vCPU-hours."]}}